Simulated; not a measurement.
{"formula": "Cr2Ni6Rh", "space_group": "Fmmm", "property": "Bader charges", "method": {"name": "r²SCAN, with Bader's analysis of the density", "program": "our DFT code", "known_error": "In our tests on over 100 crystals, our DFT code's and VASP's mean charges of an element differed by 0.01 e in the median, and by about 0.3 e at most, in perchlorates, where our DFT code's match a calculation with all the electrons."}, "notes": ["Sites are numbered by element in the order of the structure's list, and are given only where an element's atoms differ by 0.05 e or more.", "A Bader charge is not an oxidation state: in a salt it's usually smaller, and in an alloy it also counts how the atoms share the space.", "Our own script averages the atoms' charges, and gives any maximum of the density on a bond between two like atoms of a non-metal or metalloid to those atoms.", "Electrons between the atoms, as in an electride, count as an atom's unless the density has a maximum there.", "The remaining notes are on the crystal's structure and ground state.", "r²SCAN puts the magnetic metals Cr, Fe and Co too low in energy beside many of their compounds, so one that has been made can seem unstable, most of all where that element is among its competing phases.", "r²SCAN can give a metal moments that are too large, or that the real one lacks, and can choose the wrong order."], "values": {"mean_charges_e": {"Cr": 0.77, "Ni": -0.16, "Rh": -0.59}, "charges_of_unlike_sites_e": {"Ni1": -0.09, "Ni2": -0.19}, "mean_basin_volumes_Å3": {"Cr": 10.0, "Ni": 11.3, "Rh": 15.1}}, "structure": {"cell": {"a": 3.578, "b": 10.735, "c": 10.698}, "sites": [["Cr", "8h", 0, 0.3341, 0], ["Ni", "8i", 0, 0, 0.3272], ["Ni", "16m", 0, 0.1683, 0.1692], ["Rh", "4a", 0, 0, 0]], "relaxed_in": "r²SCAN", "starting_structure": "a calculated one from the Alexandria database"}, "ground_state": {"method": "r²SCAN", "program": "our DFT code", "energy_above_hull_meV_per_atom": 57, "magnetic_order": "ferrimagnetic"}, "run_times": {"this_property": ["Our DFT code, r²SCAN single point with Bader charges (18 atoms, 448 k-points, spin-polarised): 1.9 min on 16 vCPUs (AMD EPYC)."]}}